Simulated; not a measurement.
{"formula": "Ca2AgAu4Si3", "space_group": "P-4m2", "property": "Bader charges", "method": {"name": "r²SCAN, with Bader's analysis of the density", "program": "our DFT code", "known_error": "In our tests on over 100 crystals, our DFT code's and VASP's mean charges of an element differed by 0.01 e in the median, and by about 0.3 e at most, in perchlorates, where our DFT code's match a calculation with all the electrons."}, "notes": ["Sites are numbered by element in the order of the structure's list, and are given only where an element's atoms differ by 0.05 e or more.", "A Bader charge is not an oxidation state: in a salt it's usually smaller, and in an alloy it also counts how the atoms share the space.", "Our own script averages the atoms' charges, and gives any maximum of the density on a bond between two like atoms of a non-metal or metalloid to those atoms.", "Electrons between the atoms, as in an electride, count as an atom's unless the density has a maximum there.", "The values leave out spin–orbit coupling."], "values": {"mean_charges_e": {"Ca": 1.47, "Ag": -0.04, "Au": -1.05, "Si": 0.44}, "charges_of_unlike_sites_e": {"Au1": -0.92, "Au2": -0.92, "Au3": -1.19, "Si1": 0.11, "Si2": 0.6}, "mean_basin_volumes_Å3": {"Ca": 14.0, "Ag": 19.0, "Au": 25.2, "Si": 16.3}}, "structure": {"cell": {"a": 4.329, "c": 10.508}, "sites": [["Ca", "2g", 0, 0.5, 0.2535], ["Ag", "1a", 0, 0, 0], ["Au", "1c", 0.5, 0.5, 0.5], ["Au", "1d", 0, 0, 0.5], ["Au", "2g", 0, 0.5, 0.8532], ["Si", "1b", 0.5, 0.5, 0], ["Si", "2g", 0, 0.5, 0.628]], "relaxed_in": "r²SCAN", "starting_structure": "a calculated one from the Alexandria database"}, "ground_state": {"method": "r²SCAN", "program": "our DFT code", "energy_above_hull_meV_per_atom": 59, "magnetic_order": "none"}, "run_times": {"this_property": ["Our DFT code, r²SCAN single point with Bader charges (10 atoms, 432 k-points): 35 s on 4 vCPUs (AMD EPYC)."]}}